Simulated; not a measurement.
{"material": "amorphous SiO₂/largely crystalline HfO₂ with an oxide layer of 75% Zr and 25% Ge", "family": "dipole layers between amorphous silica and largely crystalline hafnia", "design": {"dopant": "Zr", "codopant": "Ge", "share": 25}, "added_cations_1e14_per_cm2": {"Ge": 1.81, "Zr": 5.44}, "method": "Learned potentials made this structure. NEP89 quenched the two films, and PET-MAD relaxed them, and then, with every mass set to 25 u, melted the middle of the stack at 5000 K, held it at 3200 K for 4.5 ps, cooled it to 1400 K in 9 ps and then to 100 K, and relaxed it. r²SCAN at 500 eV (PAW, Γ point, dipole correction) then relaxed it for up to 12 steps, towards 0.12 eV/Å. Atoms tagged 0 stayed where the potentials put them, and those tagged 2 moved as one body. The undoped stacks' and crystalline oxides' values were calculated beforehand in the DFT code, with the same PAW files. A threshold shift is the vacuum step of a blank, which is the same stack with a layer of HfO₂, less this stack's.", "check_against_measurements": "This method missed its check: for six elements, differences between mean shifts were 0.32 V off, where 0.25 was allowed and predicting no change gives 0.44. That supports a large change's direction, and not its size. The other quantities are unchecked. No measured shift was compared for Ge. No measured shift was compared for Zr.", "limits": "There is no silicon channel, gate metal or fixed charge, and the layer was put at the interface by hand. The potentials have no explicit long-range electrostatics. PET-MAD's energies favour large dipoles more than r²SCAN's do, so it probably exaggerates differences between layers. The slab's free faces can set its gap. The melt's height is fixed by an assumed volume for each oxide, which the added thickness mostly repeats.", "note": "This is one small glass. Its step scatters from glass to glass by 0.6 to 1.2 V, depending on the layer, so only the mean of many is a prediction. A state's shares are as the DFT code divides it among the atoms, and another division would give other shares.", "zero_of_the_shifts": "The blank only adds HfO₂ to HfO₂, which should shift nothing, yet its vacuum step lies 0.26 ± 0.05 V from that of the stack with no layer, for an unknown cause. So the zero of these shifts is unsure by about that much, and those from the blank were mostly more negative than the measured ones. This layer's mean shift is negative from the blank and positive from the stack with no layer, so the calculation doesn't show which way it moves a threshold.", "threshold_shift_of_all_cells_V": {"mean": -0.097, "standard_error": 0.07, "cells": 127, "mean_from_the_stack_with_no_layer": 0.168}, "r2SCAN": {"vacuum_step_hafnia_less_silica_eV": -2.292, "slab_gap_eV": 4.193, "highest_filled_state_shares": {"O": 0.96, "Si": 0.01, "Hf": 0.02, "Ge": 0.01, "Zr": 0.01}, "lowest_empty_state_shares": {"O": 0.47, "Si": 0.0, "Hf": 0.34, "Ge": 0.05, "Zr": 0.14}, "threshold_shift_V": 1.201, "largest_force_left_eV_per_angstrom": 0.092, "dopants": {"Ge": {"effective_coordination_number": 4.42, "oxygen_bond_angstrom": 1.785, "share_of_its_oxygens_on_Si": 0.22, "share_of_its_oxygens_on_Hf": 0.56}, "Zr": {"effective_coordination_number": 4.97, "oxygen_bond_angstrom": 2.073, "share_of_its_oxygens_on_Si": 0.12, "share_of_its_oxygens_on_Hf": 0.72}}, "Si_O_Si_bridges": 44, "oxygens_on_one_Si": 8, "O_O_bonds": 0}, "structure_from_the_learned_potentials": {"cell_angstrom": [10.5, 10.5, 29.0], "elements": "O O O Si O O Si Si O O O O O O Si O O Si Si O O O Si O O Si Si Si Si O O O Si Si O O O O O O O O O Si O Si O O O O O O Si Si Si O Si O Si O Si O O Si O Si Si O O O O O O O Hf Hf O O O Hf O O O Hf O Hf Hf O O O O Hf O Hf O O Hf O Hf O Hf O O Hf O Hf O O O O O O Hf O O O O Hf Hf Hf O O O O O Hf O Hf O O O Hf Hf Hf O O Hf O Hf O O O O O O O Ge O O Zr O O O Zr O O Zr Zr O O O Zr Zr O O O Ge O", "tags": "010101000100110001111001111100000010100001110011001100111000000011110011212111122111122221111111211112222122122221112211222111121211211221221121111111111111111111111111", "positions_angstrom": [[1.491, 1.993, 8.699], [7.84, 4.011, 14.697], [9.067, 2.102, 5.193], [3.328, 0.826, 11.152], [9.126, 8.83, 7.351], [0.843, 7.903, 11.871], [10.117, 4.784, 8.075], [3.852, 3.66, 6.362], [1.049, 8.034, 7.418], [3.231, 0.682, 12.753], [8.272, 7.332, 5.351], [5.706, 0.946, 7.92], [7.505, 1.974, 9.81], [0.208, 10.182, 8.815], [5.2, 6.271, 6.977], [8.322, 10.027, 5.156], [3.523, 3.583, 7.922], [0.707, 0.92, 9.692], [2.117, 4.507, 11.645], [0.339, 3.931, 15.788], [8.902, 8.799, 11.778], [2.605, 4.09, 5.45], [10.39, 8.672, 8.353], [1.826, 0.325, 10.708], [9.289, 6.231, 11.614], [8.504, 2.092, 11.107], [5.872, 9.56, 10.632], [9.738, 4.743, 11.209], [1.323, 4.971, 5.824], [8.034, 4.657, 5.547], [4.728, 7.453, 5.971], [4.507, 6.543, 8.424], [7.152, 0.854, 8.671], [3.943, 8.838, 6.267], [2.748, 7.819, 10.085], [4.949, 4.838, 6.272], [10.086, 4.733, 9.641], [9.481, 3.463, 7.371], [6.614, 1.457, 5.474], [8.233, 0.871, 7.452], [0.058, 4.29, 5.085], [7.052, 10.022, 9.599], [3.004, 3.527, 12.57], [4.02, 7.915, 9.099], [1.112, 4.947, 7.453], [1.286, 8.006, 5.805], [9.97, 1.55, 10.572], [0.556, 4.34, 12.056], [4.82, 10.1, 5.84], [6.773, 6.34, 7.238], [8.577, 3.682, 11.458], [10.046, 7.748, 9.612], [9.26, 3.594, 5.754], [5.319, 1.043, 6.33], [2.719, 2.994, 9.185], [3.163, 4.907, 17.835], [3.918, 3.996, 13.821], [9.29, 6.03, 7.436], [9.034, 8.709, 5.726], [0.013, 8.662, 5.077], [8.076, 6.075, 6.354], [2.578, 8.879, 5.416], [1.52, 6.485, 5.328], [8.101, 0.973, 5.829], [4.557, 10.468, 10.583], [2.408, 7.528, 11.642], [9.889, 7.681, 11.213], [3.184, 8.387, 12.739], [3.565, 8.89, 7.846], [4.25, 2.17, 5.934], [3.591, 2.182, 10.282], [7.99, 1.51, 12.561], [7.021, 5.488, 23.217], [7.058, 7.1, 13.313], [4.309, 5.726, 23.317], [6.756, 4.015, 18.303], [2.964, 9.038, 18.208], [5.337, 9.009, 17.704], [4.638, 2.718, 14.516], [4.426, 1.823, 23.356], [8.333, 0.374, 23.359], [9.348, 1.542, 15.468], [4.987, 3.597, 19.291], [9.158, 8.956, 19.24], [8.604, 0.345, 18.604], [7.091, 7.416, 22.53], [1.527, 3.682, 21.747], [5.388, 7.438, 23.749], [0.107, 3.606, 23.336], [6.227, 0.843, 15.596], [2.588, 6.872, 20.196], [9.95, 1.419, 19.493], [2.648, 5.98, 11.961], [4.031, 1.278, 15.704], [8.473, 1.494, 20.998], [7.618, 4.249, 20.141], [9.684, 9.196, 23.152], [2.476, 3.966, 20.056], [3.975, 5.498, 19.584], [5.531, 6.385, 18.816], [6.733, 0.333, 17.639], [8.15, 8.174, 23.923], [8.436, 6.299, 21.385], [9.3, 5.225, 22.91], [5.816, 2.072, 21.923], [4.191, 10.143, 19.395], [2.84, 2.232, 22.274], [5.02, 5.513, 21.502], [0.279, 10.242, 19.961], [2.455, 5.138, 22.753], [3.104, 0.115, 23.516], [8.608, 9.129, 21.441], [6.511, 3.994, 21.768], [0.697, 2.117, 18.099], [3.418, 9.551, 21.186], [2.866, 1.107, 19.837], [10.383, 6.885, 23.396], [4.299, 9.052, 22.986], [2.312, 9.747, 13.891], [6.678, 7.333, 17.418], [4.757, 3.773, 23.831], [5.617, 0.133, 23.476], [8.144, 3.413, 22.815], [4.509, 1.074, 17.727], [0.016, 7.526, 20.062], [9.426, 5.73, 19.583], [2.498, 7.278, 16.644], [9.511, 1.918, 22.693], [0.608, 5.847, 18.199], [0.332, 0.468, 23.304], [5.191, 7.266, 15.863], [0.699, 2.024, 16.109], [6.953, 0.233, 21.85], [1.447, 7.633, 18.57], [8.193, 7.141, 18.872], [3.002, 7.466, 23.212], [1.813, 0.336, 21.783], [8.065, 6.876, 15.812], [1.419, 6.943, 22.004], [5.924, 8.887, 21.583], [0.479, 2.021, 21.195], [0.135, 5.154, 21.247], [0.961, 8.912, 22.119], [6.616, 5.202, 16.699], [7.152, 2.296, 17.598], [0.606, 9.116, 14.639], [3.927, 8.379, 16.655], [2.767, 2.641, 16.631], [2.022, 0.996, 15.024], [9.609, 8.39, 15.714], [5.337, 8.176, 10.012], [2.979, 4.851, 14.829], [0.009, 6.463, 15.627], [6.312, 5.908, 14.629], [6.141, 0.182, 19.674], [8.851, 4.524, 17.975], [3.183, 2.704, 18.588], [1.844, 5.333, 16.326], [7.852, 9.057, 17.267], [10.454, 8.698, 17.641], [6.335, 9.527, 12.18], [7.682, 1.896, 14.525], [9.056, 5.028, 16.032], [3.703, 9.641, 15.422], [5.147, 4.958, 13.414], [8.264, 9.394, 14.464], [7.642, 8.719, 12.995], [2.223, 4.261, 10.059]]}, "structure_after_r2SCAN": {"cell_angstrom": [10.5, 10.5, 29.0], "elements": "O O O Si O O Si Si O O O O O O Si O O Si Si O O O Si O O Si Si Si Si O O O Si Si O O O O O O O O O Si O Si O O O O O O Si Si Si O Si O Si O Si O O Si O Si Si O O O O O O O Hf Hf O O O Hf O O O Hf O Hf Hf O O O O Hf O Hf O O Hf O Hf O Hf O O Hf O Hf O O O O O O Hf O O O O Hf Hf Hf O O O O O Hf O Hf O O O Hf Hf Hf O O Hf O Hf O O O O O O O Ge O O Zr O O O Zr O O Zr Zr O O O Zr Zr O O O Ge O", "tags": "010101000100110001111001111100000010100001110011001100111000000011110011212111122111122221111111211112222122122221112211222111121211211221221121111111111111111111111111", "positions_angstrom": [[1.491, 1.993, 8.699], [8.094, 4.275, 14.502], [9.067, 2.102, 5.193], [3.417, 0.897, 11.066], [9.126, 8.83, 7.351], [0.847, 8.006, 11.844], [10.117, 4.784, 8.075], [3.852, 3.66, 6.362], [1.049, 8.034, 7.418], [3.465, 0.837, 12.667], [8.272, 7.332, 5.351], [5.706, 0.946, 7.92], [7.509, 1.977, 9.806], [0.233, 10.156, 8.881], [5.2, 6.271, 6.977], [8.322, 10.027, 5.156], [3.523, 3.583, 7.922], [0.735, 0.927, 9.705], [2.146, 4.565, 11.635], [0.681, 4.233, 15.585], [8.927, 8.894, 11.625], [2.605, 4.09, 5.45], [10.39, 8.672, 8.353], [1.879, 0.411, 10.747], [9.372, 6.269, 11.654], [8.545, 2.14, 11.057], [5.883, 9.575, 10.584], [9.779, 4.777, 11.21], [1.323, 4.971, 5.824], [8.034, 4.657, 5.547], [4.728, 7.453, 5.971], [4.507, 6.543, 8.424], [7.152, 0.854, 8.671], [3.943, 8.838, 6.267], [2.747, 7.863, 10.062], [4.949, 4.838, 6.272], [10.114, 4.756, 9.644], [9.481, 3.463, 7.371], [6.614, 1.457, 5.474], [8.233, 0.871, 7.452], [0.058, 4.29, 5.085], [7.076, 10.002, 9.559], [3.131, 3.667, 12.547], [4.031, 7.921, 9.094], [1.112, 4.947, 7.453], [1.286, 8.006, 5.805], [10.008, 1.6, 10.548], [0.591, 4.326, 12.063], [4.82, 10.1, 5.84], [6.773, 6.34, 7.238], [8.598, 3.728, 11.423], [10.067, 7.7, 9.578], [9.26, 3.594, 5.754], [5.319, 1.043, 6.33], [2.705, 3.022, 9.168], [3.54, 5.211, 17.646], [4.181, 4.226, 13.652], [9.29, 6.03, 7.436], [9.034, 8.709, 5.726], [0.013, 8.662, 5.077], [8.076, 6.075, 6.354], [2.578, 8.879, 5.416], [1.52, 6.485, 5.328], [8.101, 0.973, 5.829], [4.568, 10.478, 10.444], [2.402, 7.616, 11.619], [9.913, 7.724, 11.174], [3.23, 8.486, 12.673], [3.565, 8.89, 7.846], [4.25, 2.17, 5.934], [3.66, 2.25, 10.22], [8.1, 1.553, 12.518], [7.409, 5.813, 23.021], [7.198, 7.325, 13.205], [4.697, 6.05, 23.121], [7.125, 4.306, 18.113], [3.32, 9.33, 18.032], [5.694, 9.297, 17.536], [4.944, 2.964, 14.346], [4.814, 2.148, 23.16], [8.721, 0.699, 23.163], [9.64, 1.838, 15.33], [5.364, 3.904, 19.106], [9.509, 9.252, 19.052], [8.959, 0.648, 18.433], [7.478, 7.741, 22.334], [1.915, 4.006, 21.552], [5.775, 7.763, 23.554], [0.495, 3.931, 23.14], [6.518, 1.084, 15.461], [2.956, 7.183, 19.999], [10.331, 1.707, 19.31], [2.6, 6.063, 11.947], [4.336, 1.535, 15.544], [8.853, 1.812, 20.812], [8.013, 4.558, 19.946], [10.071, 9.521, 22.956], [2.881, 4.281, 19.877], [4.343, 5.806, 19.394], [5.926, 6.659, 18.641], [7.092, 0.629, 17.481], [8.538, 8.499, 23.727], [8.824, 6.623, 21.19], [9.687, 5.55, 22.715], [6.204, 2.397, 21.727], [4.541, 10.463, 19.202], [3.228, 2.557, 22.079], [5.407, 5.837, 21.306], [0.671, 10.543, 19.747], [2.843, 5.463, 22.558], [3.492, 0.44, 23.32], [8.996, 9.454, 21.246], [6.899, 4.319, 21.573], [1.019, 2.453, 17.902], [3.8, 9.875, 20.995], [3.214, 1.423, 19.646], [10.77, 7.21, 23.2], [4.686, 9.377, 22.79], [2.566, 9.95, 13.822], [7.018, 7.614, 17.224], [5.144, 4.098, 23.635], [6.005, 0.458, 23.281], [8.532, 3.737, 22.619], [4.853, 1.378, 17.558], [0.369, 7.834, 19.871], [9.788, 6.031, 19.379], [2.817, 7.583, 16.458], [9.898, 2.242, 22.497], [0.987, 6.14, 18.031], [0.719, 0.793, 23.108], [5.493, 7.515, 15.724], [1.006, 2.323, 15.926], [7.341, 0.557, 21.655], [1.788, 7.954, 18.384], [8.556, 7.443, 18.67], [3.39, 7.791, 23.016], [2.2, 0.661, 21.587], [8.345, 7.124, 15.622], [1.807, 7.268, 21.809], [6.312, 9.212, 21.387], [0.858, 2.35, 20.993], [0.507, 5.455, 21.039], [1.349, 9.237, 21.923], [6.899, 5.457, 16.517], [7.499, 2.601, 17.354], [0.805, 9.448, 14.504], [4.28, 8.645, 16.498], [3.101, 2.938, 16.448], [2.323, 1.216, 14.943], [9.855, 8.667, 15.558], [5.344, 8.169, 10.028], [3.35, 5.136, 14.706], [0.31, 6.757, 15.461], [6.529, 6.064, 14.463], [6.493, 0.503, 19.494], [9.191, 4.864, 17.742], [3.555, 3.019, 18.391], [2.17, 5.635, 16.171], [8.2, 9.347, 17.083], [10.786, 8.984, 17.459], [6.358, 9.676, 12.128], [7.926, 2.161, 14.426], [9.378, 5.307, 15.788], [4.039, 9.894, 15.268], [5.393, 5.164, 13.152], [8.464, 9.626, 14.317], [7.742, 8.957, 12.904], [2.22, 4.283, 10.056]]}, "run_times": ["melt and quench of 2 cells with the learned potential PET-MAD, 64 runs (168 atoms): 2,061 to 4,903 s each on 4 vCPUs (AMD EPYC, Intel Xeon).", "r²SCAN relaxation, 128 runs (168 atoms): 101 to 600 s each on 16 vCPUs (AMD EPYC, Intel Xeon).", "HSE06 single point, 4 runs (168 atoms): 434 to 776 s each on 16 vCPUs (AMD EPYC, Intel Xeon)."]}